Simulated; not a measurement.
{"formula": "CsC4O3N2H4I", "space_group": "P-1", "property": "Seebeck coefficient against doping and temperature", "of": {"carriers": "holes"}, "method": {"name": "Boltzmann equation at a constant relaxation time, on r²SCAN's bands with spin–orbit coupling", "program": "The DFT code and BoltzTraP2 26.3.1", "known_error": "In our only tests with gaps over 1 eV in r²SCAN, on three oxides and TiCoSb, whose gaps reach 2.2 eV, it fell short of all 14 measured coefficients, typically by a third. Our checks add no k-points between the lines that a note describes, so a value can occasionally be off by several times what they show, above all where many bands cross near an edge, as in a supercell."}, "notes": ["Each mass is that of one parabolic band with as many holes and the same conductivity or Seebeck coefficient.", "While one sign of carrier conducts, the coefficient depends on how the relaxation time changes with energy, and not on its length. The second set of values has scattering in proportion to the density of states, which in doped crystals missed measurements by more, nearly always falling short, and sometimes had the wrong sign.", "The highest power factor is sought among the dopings of 10¹⁷ to 10²¹ per cm³ that give the coefficient the carriers' own sign, and leave the Fermi level within 0.5 eV of the gap.", "Doping only moves the Fermi level in the static crystal's bands, which is crude at 10²¹ per cm³. Phonon drag and polarons are left out, and whether the crystal can be so doped or so heated isn't calculated.", "The remaining notes are on the crystal's structure and ground state.", "The gap in r²SCAN is typically 20 to 30% too narrow, by our tests.", "With spin–orbit coupling a gap in r²SCAN is usually too narrow, so it needn't be nearer the real one than the gap without."], "caution": "Some of these results are doubtful; see the notes after them.", "values": {"net_doping_per_cm3": [1e+18, 1e+19, 1e+20, 1e+21], "seebeck_coefficient_microvolt_per_K": {"300 K": [692, 494, 294, 83], "600 K": [731, 532, 333, 131], "900 K": [758, 560, 361, 160]}, "seebeck_coefficient_with_scattering_by_density_of_states_microvolt_per_K": {"300 K": [697, 499, 299, 80], "600 K": [722, 524, 324, 115], "900 K": [745, 546, 347, 143]}, "seebeck_coefficient_by_axis_microvolt_per_K": {"best conducting": {"300 K": [691, 492, 292, 76], "600 K": [718, 520, 320, 111], "900 K": [741, 542, 343, 138]}, "second": {"300 K": [714, 516, 325, 203], "600 K": [837, 638, 441, 243], "900 K": [843, 644, 445, 240]}, "third": {"300 K": [670, 472, 275, 133], "600 K": [814, 616, 420, 242], "900 K": [855, 656, 458, 261]}}, "conductivity_over_relaxation_time_1e18_per_ohm_m_s": {"300 K": [0.0062, 0.062, 0.61, 5.0], "600 K": [0.0042, 0.042, 0.42, 3.4], "900 K": [0.003, 0.03, 0.29, 2.5]}, "conductivity_over_relaxation_time_by_axis_1e18_per_ohm_m_s": {"best conducting": {"300 K": [0.018, 0.17, 1.7, 14], "600 K": [0.011, 0.11, 1.1, 8.8], "900 K": [0.0074, 0.074, 0.73, 5.9]}, "second": {"300 K": [0.001, 0.01, 0.099, 0.93], "600 K": [0.0013, 0.013, 0.13, 1.5], "900 K": [0.0015, 0.015, 0.15, 1.5]}, "third": {"300 K": [3.7e-05, 0.00036, 0.0035, 0.023], "600 K": [3.2e-05, 0.00032, 0.0032, 0.033], "900 K": [3.5e-05, 0.00035, 0.0035, 0.037]}}, "fermi_level_below_the_valence_band_top_eV": {"300 K": [-0.16, -0.1, -0.04, 0.04], "600 K": [-0.37, -0.25, -0.13, 0.01], "900 K": [-0.59, -0.41, -0.23, -0.03]}, "conductivity_mass_in_electron_masses": {"300 K": [4.5, 4.6, 4.6, 5.6], "600 K": [6.7, 6.7, 6.8, 8.2], "900 K": [9.5, 9.5, 9.6, 11]}, "seebeck_mass_in_electron_masses": {"300 K": [4.7, 4.7, 4.5, 2.9], "600 K": [3.1, 3.1, 3.1, 2.5], "900 K": [2.6, 2.6, 2.6, 2.2]}, "highest_power_factor_over_relaxation_time_1e10_W_per_m_K2_s": {"300 K": 6.8, "600 K": 7.1, "900 K": 6.8}, "doping_at_that_power_factor_per_cm3": {"300 K": 3e+20, "600 K": 5e+20, "900 K": 7e+20}, "seebeck_coefficient_at_that_power_factor_microvolt_per_K": {"300 K": 195, "600 K": 195, "900 K": 197}, "gap_of_these_bands_eV": 2.85}, "structure": {"cell": {"a": 7.363, "b": 7.589, "c": 9.414, "alpha": 110.54, "beta": 101.26, "gamma": 95.92}, "sites": [["Cs", "2i", 0.1745, 0.4053, 0.289], ["C", "2i", 0.2413, 0.9198, 0.6582], ["C", "2i", 0.33, 1.0003, 0.8307], ["C", "2i", 0.359, 0.2279, 0.6487], ["C", "2i", 0.3866, 0.2132, 0.9063], ["O", "2i", 0.1521, 0.7568, 0.5882], ["O", "2i", 0.393, 0.3219, 0.5721], ["O", "2i", 0.4291, 0.2981, 0.0491], ["N", "2i", 0.2764, 0.037, 0.5801], ["N", "2i", 0.3973, 0.3097, 0.8097], ["H", "2i", 0.2411, 0.9489, 0.8935], ["H", "2i", 0.233, 0.9807, 0.4596], ["H", "2i", 0.4538, 0.454, 0.8598], ["H", "2i", 0.4603, 0.9427, 0.8461], ["I", "2i", 0.1328, 0.8417, 0.1605]], "relaxed_in": "r²SCAN", "starting_structure": "a measured one from the Crystallography Open Database"}, "ground_state": {"method": "r²SCAN", "program": "dft", "energy_above_hull_meV_per_atom": 79, "magnetic_order": "none"}, "notes_on_the_results": {"notes": ["The bands have a gap of 2.85 eV, against a gap of 3.06 eV without spin–orbit coupling.", "Within 0.3 eV of their top, the valence bands have maxima at Γ (one valley), at the zone-boundary point k = (0, 0.5, −0.5) (one valley, 0.14 eV lower) and at Γ (one valley, 0.18 eV lower). Here k is in the reciprocal axes of the conventional cell. Valleys with a barrier of under 15 meV between them count as one. Where two bands cross, the interpolation can make the crossing look like a valley.", "The sums count the calculated bands' states within 1.2 eV of the band edges, with BoltzTraP2's limit on the Fermi function's argument (fd._FD_XMAX) set to 60. For the second set, our script finds the mean squared velocity at each energy in bins of 0.005 meV, on up to eight randomly shifted k-meshes.", "BoltzTraP2 interpolated the bands from 402 k-points that symmetry leaves distinct, and misses further points near the edges by about 1 meV. The crystal's lattice planes lie up to 8.5 Å apart, so each k-point near a band edge was put on a line of 16 across the zone, at right angles to those planes. As a check, the sums were repeated with lines of half as many, and with a Fourier series that is smoother from one line to the next, each time with other random shifts. That changes the given tables of Seebeck coefficients and conductivities by 1% or less, with a coefficient's size taken as at least 86 μV/K and at most 500.", "The values without an axis are for grains of all orientations side by side. In so low a symmetry the axes are the conductivity's principal ones, which are found anew at each doping and temperature. It can conduct under 5% as well along the third as it does at best, so the coefficient there is of little use."]}, "run_times": {"this_property": ["r²SCAN+SOC single point with band energies, 2 runs (30 atoms, 3×3×3 k-mesh): 64 s (bands at 51 k-points) and 69 s (bands at 147 k-points) on 16 vCPUs.", "r²SCAN+SOC single point with band energies (30 atoms, 3×3×3 k-mesh, bands at 246 k-points): 4.4 min on 16 vCPUs (Intel Xeon).", "BoltzTraP2, band interpolation and Boltzmann transport, 3 runs (30 atoms, 10 bands): from 14 s (202 irreducible k-points) to 17 s (402 irreducible k-points) on 4 vCPUs (AMD EPYC), summing to 46 s.", "BoltzTraP2, band interpolation and search for valleys (30 atoms, 10 bands, 162 irreducible k-points): 2 s on 4 vCPUs (Intel Xeon).", "Together these used 1.8 vCPU-hours."]}}